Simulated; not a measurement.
{"formula": "C18H12", "space_group": "P2_1/c", "property": "Bader charges", "method": {"name": "r²SCAN+rVV10, with Bader's analysis of the density", "program": "our DFT code", "known_error": "In our tests on over 100 crystals, our DFT code's and VASP's mean charges of an element differed by 0.01 e in the median, and by about 0.3 e at most, in perchlorates, where our DFT code's match a calculation with all the electrons."}, "notes": ["Sites are numbered by element in the order of the structure's list, and are given only where an element's atoms differ by 0.05 e or more.", "A Bader charge is not an oxidation state: in a salt it's usually smaller, and in an alloy it also counts how the atoms share the space.", "Our own script averages the atoms' charges, and gives any maximum of the density on a bond between two like atoms of a non-metal or metalloid to those atoms."], "caution": "The crystal's structure or ground state is in some doubt; see the notes after the results.", "values": {"mean_charges_e": {"C": -0.04, "H": 0.06}, "charges_of_unlike_sites_e": {"H1": 0.07, "H2": 0.05, "H3": 0.09, "H4": 0.05, "H5": 0.05, "H6": 0.04}, "mean_basin_volumes_Å3": {"C": 11.2, "H": 6.5}}, "structure": {"cell": {"a": 11.647, "b": 6.378, "c": 7.698, "beta": 91.25}, "sites": [["C", "4e", 0.0526, 0.0486, 0.5012], ["C", "4e", 0.0769, 0.2566, 0.4338], ["C", "4e", 0.1641, 0.5323, 0.07], ["C", "4e", 0.19, 0.1983, 0.9561], ["C", "4e", 0.1987, 0.7154, 0.1533], ["C", "4e", 0.247, 0.1262, 0.5404], ["C", "4e", 0.3141, 0.7399, 0.2045], ["C", "4e", 0.361, 0.1017, 0.5908], ["C", "4e", 0.3944, 0.584, 0.1737], ["H", "4e", 0.0148, 0.1399, 0.8737], ["H", "4e", 0.1401, 0.6586, 0.682], ["H", "4e", 0.2323, 0.055, 0.9185], ["H", "4e", 0.3398, 0.6174, 0.7713], ["H", "4e", 0.423, 0.2242, 0.565], ["H", "4e", 0.4833, 0.6066, 0.2139]], "relaxed_in": "r²SCAN+rVV10", "starting_structure": "a measured one from the Crystallography Open Database"}, "ground_state": {"method": "r²SCAN+rVV10", "program": "our DFT code", "energy_above_hull_meV_per_atom": 199, "magnetic_order": "none"}, "notes_on_the_results": {"notes": ["The remaining notes are on the crystal's structure and ground state.", "Its volume ends 7% smaller and its cell's c ends 7% shorter than in the measured structure from which it began. The calculation leaves out thermal and zero-point expansion.", "Another structure of this formula, one from the Materials Project in space group C2/c, whose strongest bonds, judged by their lengths, form chains, lies 51 meV per atom below the crystal.", "In our tests on crystals of molecules, so narrow a gap in r²SCAN+rVV10 was typically 25 to 40% narrower than HSE06's, which may itself be too narrow."]}, "run_times": {"this_property": ["Our DFT code, r²SCAN+rVV10 single point with Bader charges (60 atoms, 72 k-points): 35 s on 16 vCPUs (Intel Xeon)."]}}